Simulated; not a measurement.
{"formula": "La3NiGe2", "space_group": "Pnma", "property": "relaxed structure and formation energy", "method": {"name": "r²SCAN", "program": "dft", "known_error": "On alloys and other crystals with few anions or none in our tests, it missed measured formation enthalpies by 0.05 eV per atom and volumes by 1.5% on average. Its competing phases and elements may have used one too. Put on one zero, their energies agreed within 0.13 meV per atom in nine of ten, but about one magnetic run in fifty ended in another state."}, "notes": ["A learned potential took the relaxation's first steps, and DFT finished it. No distortion of lower symmetry was looked for, except any that an order of spins or orbitals brings, so the crystal may be unstable against one.", "The hull is built from a list of measured and predicted phases of these elements, in the same method. Most of those were relaxed by a learned potential and then loosely by DFT, which in a few left the potential's cell as it was.", "In our tests the cohesive energies of 22 transition metals missed by 0.4 eV per atom on average, and a compound carries its elements' errors in proportion.", "The states at the Fermi level are averaged over about 0.1 eV.", "A label such as La1 counts that element's sites, in the structure's order.", "The formation energy is relative to double hcp La, ferromagnetic fcc Ni and diamond Ge.", "Our list of phases has no other structure of this formula, so none was compared."], "caution": "Some of these results are doubtful; see the notes after them.", "structure": {"cell": {"a": 12.073, "b": 4.361, "c": 12.002}, "sites": [["La", "4c", 0.0627, 0.25, 0.1274], ["La", "4c", 0.2179, 0.25, 0.8041], ["La", "4c", 0.3848, 0.25, 0.0538], ["Ni", "4c", 0.1267, 0.25, 0.3657], ["Ge", "4c", 0.2995, 0.25, 0.4922], ["Ge", "4c", 0.4741, 0.25, 0.8107]], "relaxed_in": "r²SCAN", "before_relaxation": {"source": "a calculated one from the Open Quantum Materials Database", "space_group": "Pnma", "cell": {"a": 12.045, "b": 4.362, "c": 11.845}, "sites": [["La", "4c", 0.0578, 0.25, 0.125], ["La", "4c", 0.2175, 0.25, 0.8025], ["La", "4c", 0.3831, 0.25, 0.056], ["Ni", "4c", 0.1277, 0.25, 0.3663], ["Ge", "4c", 0.3015, 0.25, 0.4939], ["Ge", "4c", 0.4749, 0.25, 0.8114]]}}, "values": {"formation_energy_eV_per_atom": -0.814, "energy_above_hull_meV_per_atom": 2, "cohesive_energy_eV_per_atom": 4.85, "band_gap_eV": 0.0, "states_at_fermi_level_per_eV_per_atom": 0.37, "unenhanced_sommerfeld_coefficient_mJ_per_K2_per_mol_of_atoms": 0.88, "density_g_per_cm3": 6.52, "volume_Å3_per_atom": 26.33, "magnetic_order": "ferromagnetic", "kind_of_order_is_decided_in_this_method": false, "net_moment_μB_per_formula_unit": 0.91, "dimensions_of_bonding": 3, "is_polar": false, "nearest_neighbours_Å": {"Ni–Ge": 2.58, "La–Ni": 2.96}, "neighbours": {"La1": "1 Ni at 2.96 Å, 5 Ge (2 at 3.13, 2 at 3.19 and 1 at 3.49 Å) and 7 La at 3.99 to 4.11 Å", "La2": "2 Ni at 2.97 Å, 4 Ge (1 at 3.09, 2 at 3.15 and 1 at 3.25 Å) and 7 La at 3.61 to 4.11 Å [1 more Ge at 3.87 Å]", "La3": "3 Ni (1 at 3.08 and 2 at 3.14 Å), 5 Ge (1 at 3.11, 2 at 3.20 and 2 at 3.21 Å) and 6 La at 3.61 to 3.99 Å", "Ni": "3 Ge at 2.58 Å and 6 La at 2.96 to 3.14 Å", "Ge1": "1 Ni at 2.58 Å and 7 La at 3.15 to 3.49 Å [1 more La at 3.87 Å]", "Ge2": "2 Ni at 2.58 Å (115° apart) and 7 La at 3.09 to 3.25 Å"}, "lowest_mixture_of_other_formulas": [{"formula": "La4Ge3", "space_group": "I-43d", "share_of_atoms": 0.778, "formation_energy_eV_per_atom": -0.974, "structure_is_by_analogy": true}, {"formula": "La2Ni7", "space_group": "P6_3/mmc", "share_of_atoms": 0.147, "formation_energy_eV_per_atom": -0.257, "structure_is_from": "the Materials Project"}, {"formula": "La7Ni16", "space_group": "I-42m", "share_of_atoms": 0.075, "formation_energy_eV_per_atom": -0.278, "structure_is_from": "the Materials Project"}], "energy_above_that_mixture_meV_per_atom": 2}, "notes_on_the_results": {"notes": ["The relaxed crystal is itself among the listed phases, one built by analogy with a form of Pr₃NiGe₂.", "The magnetic order is undecided, since a rougher run with opposed spins, which are slight within the atomic spheres, ended near or below parallel spins and wasn't followed up. DFT often gives a metal weak moments that the real one lacks, so this one's may not be real."]}, "run_times": {"relaxation_and_ground_state": ["The learned potential PET-OMat, first guess at the structure, which DFT may not use (24 atoms): 12 s on 4 vCPUs (AMD EPYC).", "r²SCAN single point, 2 runs (24 atoms): 41 s (48 k-points, light settings) and 79 s (20 k-points, spin-polarised) on 4 vCPUs (AMD EPYC).", "r²SCAN single point, 11 runs: from 29 s (24 atoms, 48 k-points, spin-polarised, light settings) to 86 s (48 atoms, 24 k-points, spin-polarised, light settings) on 16 vCPUs (AMD EPYC), summing to 9.0 min.", "r²SCAN relaxation, 2 runs (24 atoms, 7 steps): 46 s (81 k-points) and 2.0 min (84 k-points, spin-polarised) on 16 vCPUs (AMD EPYC).", "r²SCAN single point with band energies (24 atoms, 144 k-points, bands at 74 k-points, spin-polarised): 2.2 min on 16 vCPUs (AMD EPYC).", "Together these used 3.9 vCPU-hours."]}}